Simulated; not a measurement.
{"formula": "BaMn2V2O8", "space_group": "I4_1/acd", "property": "refractive index and optical absorption", "method": {"name": "r²SCAN+U by independent particles, moved to HSE06's gap, without excitons, local fields, phonons or spin–orbit coupling", "program": "dft", "known_error": "We have no test on magnets, and in our tests on 54 other crystals with direct gaps over 1.2 eV, it missed the refractive index measured below the gap by 3% on average."}, "notes": ["In a magnet one shift for all transitions is crude, and those within an ion's own shell, which colour many such crystals, are missing.", "The onsets share the error of HSE06's gap. In our tests on 44 magnetic insulators of 3d metals, HSE06 missed the measured gap, mostly an edge of absorption, by 0.7 eV on average, and was usually too wide.", "Coordinates of k are in the reciprocal axes of the conventional cell.", "The remaining notes are on the crystal's structure and ground state.", "In our tests on oxides of divalent Mn or Ni, the gap in r²SCAN with a U was mostly too narrow, by up to 1.8 eV.", "r²SCAN+U can choose the wrong magnetic order, or give one to a crystal that really has none."], "structure": {"origin_choice": 2, "cell": {"a": 12.613, "c": 8.651}, "sites": [["Ba", "8a", 0, 0.25, 0.375], ["Mn", "16f", 0.1688, 0.4188, 0.125], ["V", "16e", 0.0788, 0, 0.25], ["O", "32g", 0.0015, 0.0879, 0.657], ["O", "32g", 0.1554, 0.0722, 0.3796]], "relaxed_in": "r²SCAN+U (U = 1.7 eV on Mn and 1 eV on V)", "starting_structure": "a measured one from the Crystallography Open Database"}, "values": {"refractive_index_at_long_wavelengths": 2.13, "electronic_permittivity": 4.53, "refractive_index_at_589_nm": 2.22, "refractive_index_at_589_nm_by_polarisation": {"across c": 2.23, "along c": 2.2}, "birefringence_at_long_wavelengths": 0.033, "birefringence_at_589_nm": 0.034, "abbe_number": 15, "onset_of_direct_absorption_at_1_per_μm_eV": 3.54, "onset_above_band_gap_eV": 0.05, "onset_of_direct_absorption_at_10_per_μm_eV": 3.66, "direct_absorption_at_589_nm_per_μm": 0, "efficiency_of_an_ideal_solar_cell_0.5_μm_thick_by_direct_absorption_percent": 1.1}, "ground_state": {"method": "r²SCAN+U", "program": "dft", "energy_above_hull_meV_per_atom": 0, "magnetic_order": "antiferromagnetic"}, "notes_on_the_results": {"notes": ["Every transition is moved up by 1.01 eV, which makes the least direct gap 3.54 eV, as in HSE06. The band gap in HSE06 is 3.49 eV, and without phonons nothing is absorbed between the two.", "The transition across r²SCAN+U's least direct gap, at a point near k = (0, 0, 0.65), is weak: its Kane energy 2|p|²/m is 0.08 eV, as a mean over polarisations (0.00 across c and 0.24 along c). The first transition at that point whose mean Kane energy is 1 eV or more lies 1.51 eV higher.", "The polarisations' onsets lie close together: their spread, from where one reaches 1 per μm to where all do, is 0.01 eV.", "Up to 11 eV, the mean ε₂, smoothed, has 5 peaks, of which the lowest in energy and the most prominent are 4.8 at 4.0 eV, 5.2 at 5.3 eV, 5.4 at 8.4 eV and 4.3 at 9.7 eV."]}, "run_times": {"this_property": ["HSE06 single point with band energies (52 atoms, 2×2×2 k-mesh, bands at 3 k-points, spin-polarised): 2.4 min on 32 vCPUs (AMD EPYC).", "r²SCAN+U single point with independent-particle optics, 2 runs (52 atoms, 81 k-points, spin-polarised): 4.8 min (1 k-point for the optics, 180 empty bands) and 68 min (250 empty bands) on 16 vCPUs (AMD EPYC).", "Together these used 21 vCPU-hours."]}}